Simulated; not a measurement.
{"subject": "A step of wet etching: the Si–O bond of SiF₃–OB(OH)₂, attacked in water by water, helped by H₃PO₄, with 3 further water molecules", "context": "The cluster is a free molecule that stands for one site of borosilicate glass, with no lattice to hold it. The etchant is met in hot phosphoric acid. Clusters and etchants are crossed systematically, so this needn't be a workable etch, and one step's rate isn't a film's etch rate.", "cluster_smiles": "OB(O)[O:2][Si:1](F)(F)F", "etchant_smiles": "[OH2:3].OP(O)(O)=O", "numbered_atoms": "1 is the centre, 2 leaves it, and 3 or an atom like it attacks. Protons on N, O, S and halogens are free to move, so the names are of the starting forms.", "total_charge": 0, "method": {"search": "A learned potential (OrbMol-v2), with a correction for the solvent that we fitted to DFT, searched at random for the complexes, intermediates and saddles, with protons passing directly or by way of the other molecules. It kept only paths on which the named etchant breaks the named bond, though a water may bind the centre too, and which leave the cluster's other bonds whole. So an attack by another of the molecules, on another bond or on a capping group may be faster. Most of that search ran on a quicker network that we taught to copy the potential, which then refined the lowest. All structures are closed shells, so no path by way of radicals, or of the solid's own electrons and holes, was searched.", "structures_and_vibrations": "B3LYP-D4 in PySCF, in a C-PCM continuum of water with SMD's radii (but at least 2 Å for metals), then converged the lowest candidates, followed each saddle downhill to both its ends by relaxations in short steps, and gave the vibrations, by differences of its forces. Its basis is def2-SVP on H to F, and def2-TZVP on heavier atoms without the main groups' f functions, with diffuse functions on N, chalcogens and halogens. Every structure, vibration and energy here is from DFT or beyond. ", "energies": "Final energies are single points by PySCF, in the def2-TZVPD basis with density fitting, in SMD's continuum of water at 25 °C, with SMD18's radii for Br and I and at least 2 Å for each metal. Elements past Kr have def2's scalar-relativistic core potentials, and there is no other relativity, no spin–orbit coupling and no counterpoise correction. The second continuum is C-PCM, with 1.2 times the van der Waals radii (1.32 Å for H, and at least 2.4 Å for metals) and no surface tensions. The values in a vacuum are on the same structures. There most ions with two or more negative charges don't bind their last electrons, which only the basis holds in. CCSD(T) is a composite estimate of its basis limit in a vacuum, with ωB97M-V's solvation energy added: Hartree–Fock in quadruple zeta, MP2's correlation extrapolated from triple and quadruple zeta (both by PySCF), and Psi4's DLPNO-CCSD(T) less its local MP2 in triple zeta, with its normal cut-offs, but for a tight one on pairs and looser ones on triples. The bases are jun-cc-pV(n+d)Z for H, B to F and Al to Cl, cc-pwCVnZ for the d block, and aug-cc-pwCVnZ less its highest diffuse shell for the heavier p block, with core potentials from Cu on. The d block's outer cores and the heavier p block's d shells are correlated, and other cores are frozen. On 14 small reactions of ours, the local approximation was 0.014 eV (0.6% of their mean size) from canonical CCSD(T) on average, and at most 0.04 eV (3%), and bound every complex a little too weakly.", "charges_and_bond_orders": "Charges, Wiberg's bond orders (both in intrinsic atomic orbitals) and frontier levels are ωB97M-V's in SMD. Atoms are numbered by their lines in that point's own structure, and angles are in degrees.", "free_energies": "A free energy adds to each method's energy the zero-point and thermal terms of a rigid rotor and harmonic oscillator, with Grimme's free-rotor entropy for soft modes, at 1 mol/L. Each state is the lowest arrangement that was found for it, with no symmetry number or entropy of conformers, so values are for one bond. Changes of conformer and of hydrogen bonds, the moves of protons away from an intermediate's centre or within the reactants' and products' complexes, and a metal's uptake of water are all taken to be fast.", "barriers_and_rates": "The barrier is the largest rise in free energy along the path, from the separate reactants, their complex, or any intermediate that is reached before that rise's top. B3LYP-D4, with estimated thermal terms, judges which minima off the path are so reached. But where such a minimum seemed deep enough to raise the barrier, and its way in lay within about 30 kJ/mol of that top, ωB97M-V at 25 °C settles it for all methods. Every method's barrier is along the path that is lowest by ωB97M-V, which needn't be its own lowest. Rates are Eyring's, with no tunnelling or recrossing. The continuum is that of pure water at 25 °C at every temperature, which is a rough stand-in for a hot or concentrated bath, and its own entropy is counted in the energy. Bringing molecules together costs a gas's entropy here, so a barrier from the separate reactants probably grows too fast with temperature, by roughly 15 kJ/mol in 100 K, and these rates give no reliable activation energy."}, "known_errors": "These calculations missed their check against measurements, in every method. On 31 measured rates of molecules in water, ωB97M-V's barriers are 13 kJ/mol (17%) off on average, which is over a hundredfold in rate. It orders 49 of 53 clearly different pairs of molecules' rates rightly, but its differences are about as far off as the measured ones are large. Against 19 etch rates of Si, Ge and their compounds, each taken as one site's barrier, it's 27 kJ/mol (30%) off, and orders only 16 of 21 clear pairs rightly, so it doesn't predict selectivities. Its 22 activation energies are 30 kJ/mol (51%) too low on average. No molecule tested an oxidation, fluoride's attack on Si, or any bond of Si or Ge but Si–O, and nothing tested HfO₂, ZrO₂, a low-k film or any III–V compound but AlN. For Si–O bonds, ωB97M-V's barriers are 13 kJ/mol (19%) too high on average for four methylsiloxanes with H₃O⁺ and OH⁻, but 30 (30%) too low against six etch rates of silica. Water's own path also runs in such a bath, so a barrier above water's doesn't mean that this etchant slows the step. In our own tests, three new searches in place of the one, with an earlier and less thorough way of following them up, moved 102 barriers by 4 kJ/mol (6%) on average, 13 of them by over 10, and by at most 26. Converging and vibrating the structures again in a triple-zeta basis on every atom moved 21 smaller cases' barriers by 1.2 kJ/mol (1.4%) on average, and by at most 4. The forces leave out the grid's response. Adding it, on a finer grid, moved 34 structures' free energies by 0.3 kJ/mol on average (0.4% of a typical barrier), and by at most 3.", "separate_reactants": {"about": "The zero of every level is the cluster alone at 1 mol/L, and the etchant together with its waters at 1 mol/L, each in the continuum.", "cluster": {"centre": "Si5", "centre's_charge": 2.17, "centre's_neighbours": [{"atoms": "Si5–O4", "group": "O(B), which leaves", "length_ang": 1.591, "bond_order": 0.75, "charge": -0.89, "hydrogen_bonds_accepted": 0}, {"atoms": "Si5–F6", "group": "F", "length_ang": 1.583, "bond_order": 0.67, "charge": -0.56, "hydrogen_bonds_accepted": 0, "angle_from_the_leaving_atom": 113}, {"atoms": "Si5–F7", "group": "F", "length_ang": 1.583, "bond_order": 0.67, "charge": -0.56, "hydrogen_bonds_accepted": 0, "angle_from_the_leaving_atom": 113}, {"atoms": "Si5–F8", "group": "F", "length_ang": 1.581, "bond_order": 0.67, "charge": -0.56, "hydrogen_bonds_accepted": 0, "angle_from_the_leaving_atom": 109}], "highest_filled_eV": -12.099, "lowest_empty_eV": 0.491}, "etchant_with_its_waters": {"molecules": "H₃PO₄ + 4 H₂O", "highest_filled_eV": -11.133}}, "mechanism": "associative: the centre takes a new group, and the bond breaks afterwards", "lowest_path_found": [{"point": "the reactants' complex", "molecules": "BSiH₂O₃F₃ + H₃PO₄ + 4 H₂O", "free_energy_at_25_C_kJ_per_mol": {"ωB97M-V": 19.7, "PBE0-D3(BJ)": 21.8, "r²SCAN-D4": 15.1, "LC-ωPBE-D3(BJ)": 24.1, "ωB97M-V in C-PCM": 22.0}, "energy_without_thermal_terms_by_ωB97M-V_kJ_per_mol": -42.7, "centre": "Si5", "centre's_charge": 2.13, "centre's_neighbours": [{"atoms": "Si5–O4", "group": "O(B), which leaves", "length_ang": 1.588, "bond_order": 0.75, "charge": -0.87, "hydrogen_bonds_accepted": 0}, {"atoms": "Si5–F6", "group": "F", "length_ang": 1.582, "bond_order": 0.67, "charge": -0.56, "hydrogen_bonds_accepted": 0, "angle_from_the_leaving_atom": 112}, {"atoms": "Si5–F7", "group": "F", "length_ang": 1.598, "bond_order": 0.64, "charge": -0.58, "hydrogen_bonds_accepted": 0, "angle_from_the_leaving_atom": 108}, {"atoms": "Si5–F8", "group": "F", "length_ang": 1.583, "bond_order": 0.66, "charge": -0.56, "hydrogen_bonds_accepted": 0, "angle_from_the_leaving_atom": 117}]}, {"point": "saddle 1", "what": "Between the two ends of its descents, Si5–O16 forms.", "unstable_mode_per_cm": "162i", "that_mode_mostly_changes": ["Si5–O16"], "free_energy_at_25_C_kJ_per_mol": {"ωB97M-V": 29.9, "PBE0-D3(BJ)": 33.2, "r²SCAN-D4": 28.1, "LC-ωPBE-D3(BJ)": 33.0, "ωB97M-V in C-PCM": 37.3}, "energy_without_thermal_terms_by_ωB97M-V_kJ_per_mol": -38.1, "centre": "Si5", "centre's_charge": 2.08, "centre's_neighbours": [{"atoms": "Si5–O4", "group": "O(B), which leaves", "length_ang": 1.608, "bond_order": 0.72, "charge": -0.88, "hydrogen_bonds_accepted": 0}, {"atoms": "Si5–F6", "group": "F", "length_ang": 1.599, "bond_order": 0.64, "charge": -0.57, "hydrogen_bonds_accepted": 0, "angle_from_the_leaving_atom": 118}, {"atoms": "Si5–F7", "group": "F", "length_ang": 1.629, "bond_order": 0.6, "charge": -0.6, "hydrogen_bonds_accepted": 0, "angle_from_the_leaving_atom": 100}, {"atoms": "Si5–F8", "group": "F", "length_ang": 1.602, "bond_order": 0.64, "charge": -0.57, "hydrogen_bonds_accepted": 0, "angle_from_the_leaving_atom": 120}, {"atoms": "Si5–O16", "group": "OH₂", "length_ang": 2.191, "bond_order": 0.25, "charge": -0.69, "hydrogen_bonds_accepted": 1, "angle_from_the_leaving_atom": 85}]}, {"point": "intermediate 1", "what": "an adduct", "molecules": "BSiH₄O₄F₃ + H₃PO₄ + 3 H₂O", "free_energy_at_25_C_kJ_per_mol": {"ωB97M-V": 19.7, "PBE0-D3(BJ)": 16.9, "r²SCAN-D4": 11.5, "LC-ωPBE-D3(BJ)": 16.1, "ωB97M-V in C-PCM": 27.0}, "energy_without_thermal_terms_by_ωB97M-V_kJ_per_mol": -47.0, "centre": "Si5", "centre's_charge": 2.05, "centre's_neighbours": [{"atoms": "Si5–O4", "group": "O(B), which leaves", "length_ang": 1.65, "bond_order": 0.66, "charge": -0.87, "hydrogen_bonds_accepted": 0}, {"atoms": "Si5–F6", "group": "F", "length_ang": 1.629, "bond_order": 0.62, "charge": -0.59, "hydrogen_bonds_accepted": 0, "angle_from_the_leaving_atom": 119}, {"atoms": "Si5–F7", "group": "F", "length_ang": 1.699, "bond_order": 0.5, "charge": -0.62, "hydrogen_bonds_accepted": 1, "angle_from_the_leaving_atom": 95}, {"atoms": "Si5–F8", "group": "F", "length_ang": 1.67, "bond_order": 0.54, "charge": -0.64, "hydrogen_bonds_accepted": 0, "angle_from_the_leaving_atom": 93}, {"atoms": "Si5–O15", "group": "OH₂", "length_ang": 1.736, "bond_order": 0.55, "charge": -0.72, "hydrogen_bonds_accepted": 0, "angle_from_the_leaving_atom": 116}]}, {"point": "saddle 2", "what": "Between the two ends of its descents, H22 moves from O15 to O14.", "unstable_mode_per_cm": "522i", "that_mode_mostly_changes": ["O15–H22", "O14–H22"], "free_energy_at_25_C_kJ_per_mol": {"ωB97M-V": 18.6, "PBE0-D3(BJ)": 14.7, "r²SCAN-D4": 8.0, "LC-ωPBE-D3(BJ)": 14.6, "ωB97M-V in C-PCM": 27.5}, "energy_without_thermal_terms_by_ωB97M-V_kJ_per_mol": -41.0, "note": "By ωB97M-V, with the thermal terms, it lies under a neighbouring minimum, and so is no barrier from that side.", "centre": "Si5", "centre's_charge": 2.03, "centre's_neighbours": [{"atoms": "Si5–O4", "group": "O(B), which leaves", "length_ang": 1.653, "bond_order": 0.66, "charge": -0.88, "hydrogen_bonds_accepted": 0}, {"atoms": "Si5–F6", "group": "F", "length_ang": 1.635, "bond_order": 0.61, "charge": -0.6, "hydrogen_bonds_accepted": 0, "angle_from_the_leaving_atom": 119}, {"atoms": "Si5–F7", "group": "F", "length_ang": 1.693, "bond_order": 0.51, "charge": -0.64, "hydrogen_bonds_accepted": 0, "angle_from_the_leaving_atom": 93}, {"atoms": "Si5–F8", "group": "F", "length_ang": 1.686, "bond_order": 0.52, "charge": -0.65, "hydrogen_bonds_accepted": 0, "angle_from_the_leaving_atom": 91}, {"atoms": "Si5–O15", "group": "OH", "length_ang": 1.708, "bond_order": 0.6, "charge": -0.78, "hydrogen_bonds_accepted": 1, "angle_from_the_leaving_atom": 121}], "other_changing_bonds": [{"atoms": "O14–H22", "length_ang": 1.175, "bond_order": 0.45}, {"atoms": "O15–H22", "length_ang": 1.236, "bond_order": 0.38}]}, {"point": "intermediate 2", "what": "an adduct", "molecules": "BSiH₃O₄F₃⁻ + H₄PO₄⁺ + 3 H₂O", "free_energy_at_25_C_kJ_per_mol": {"ωB97M-V": 9.6, "PBE0-D3(BJ)": 7.7, "r²SCAN-D4": -0.3, "LC-ωPBE-D3(BJ)": 6.5, "ωB97M-V in C-PCM": 12.7}, "energy_without_thermal_terms_by_ωB97M-V_kJ_per_mol": -55.0, "centre": "Si5", "centre's_charge": 2.02, "centre's_neighbours": [{"atoms": "Si5–O4", "group": "O(B), which leaves", "length_ang": 1.661, "bond_order": 0.64, "charge": -0.87, "hydrogen_bonds_accepted": 0}, {"atoms": "Si5–F6", "group": "F", "length_ang": 1.63, "bond_order": 0.61, "charge": -0.59, "hydrogen_bonds_accepted": 0, "angle_from_the_leaving_atom": 117}, {"atoms": "Si5–F7", "group": "F", "length_ang": 1.721, "bond_order": 0.49, "charge": -0.63, "hydrogen_bonds_accepted": 1, "angle_from_the_leaving_atom": 93}, {"atoms": "Si5–F8", "group": "F", "length_ang": 1.702, "bond_order": 0.49, "charge": -0.61, "hydrogen_bonds_accepted": 1, "angle_from_the_leaving_atom": 91}, {"atoms": "Si5–O15", "group": "OH", "length_ang": 1.684, "bond_order": 0.66, "charge": -0.85, "hydrogen_bonds_accepted": 1, "angle_from_the_leaving_atom": 120}]}, {"point": "saddle 3", "what": "Between the two ends of its descents, H30 moves from O13 to O4.", "unstable_mode_per_cm": "671i", "that_mode_mostly_changes": ["O4–H30", "O13–H30"], "free_energy_at_25_C_kJ_per_mol": {"ωB97M-V": 37.7, "PBE0-D3(BJ)": 32.0, "r²SCAN-D4": 24.2, "LC-ωPBE-D3(BJ)": 34.0, "ωB97M-V in C-PCM": 52.9}, "energy_without_thermal_terms_by_ωB97M-V_kJ_per_mol": -29.1, "note": "By ωB97M-V, with the thermal terms, it lies under a neighbouring minimum, and so is no barrier from that side.", "centre": "Si5", "centre's_charge": 2.03, "centre's_neighbours": [{"atoms": "Si5–O4", "group": "O(B), which leaves", "length_ang": 1.839, "bond_order": 0.44, "charge": -0.78, "hydrogen_bonds_accepted": 1}, {"atoms": "Si5–F6", "group": "F", "length_ang": 1.623, "bond_order": 0.61, "charge": -0.59, "hydrogen_bonds_accepted": 0, "angle_from_the_leaving_atom": 89}, {"atoms": "Si5–F7", "group": "F", "length_ang": 1.669, "bond_order": 0.55, "charge": -0.63, "hydrogen_bonds_accepted": 0, "angle_from_the_leaving_atom": 176}, {"atoms": "Si5–F8", "group": "F", "length_ang": 1.645, "bond_order": 0.57, "charge": -0.57, "hydrogen_bonds_accepted": 1, "angle_from_the_leaving_atom": 87}, {"atoms": "Si5–O15", "group": "OH", "length_ang": 1.651, "bond_order": 0.72, "charge": -0.88, "hydrogen_bonds_accepted": 1, "angle_from_the_leaving_atom": 91}], "other_changing_bonds": [{"atoms": "O4–H30", "length_ang": 1.214, "bond_order": 0.39}, {"atoms": "O13–H30", "length_ang": 1.192, "bond_order": 0.43}]}, {"point": "intermediate 3", "what": "an adduct", "molecules": "BSiH₄O₄F₃ + H₂PO₄⁻ + H₃O⁺ + 2 H₂O", "free_energy_at_25_C_kJ_per_mol": {"ωB97M-V": 41.2, "PBE0-D3(BJ)": 36.7, "r²SCAN-D4": 31.1, "LC-ωPBE-D3(BJ)": 39.3, "ωB97M-V in C-PCM": 56.6}, "energy_without_thermal_terms_by_ωB97M-V_kJ_per_mol": -34.1, "centre": "Si5", "centre's_charge": 2.04, "centre's_neighbours": [{"atoms": "Si5–O4", "group": "OH(B), which leaves", "length_ang": 1.954, "bond_order": 0.35, "charge": -0.71, "hydrogen_bonds_accepted": 0}, {"atoms": "Si5–F6", "group": "F", "length_ang": 1.612, "bond_order": 0.62, "charge": -0.58, "hydrogen_bonds_accepted": 0, "angle_from_the_leaving_atom": 86}, {"atoms": "Si5–F7", "group": "F", "length_ang": 1.651, "bond_order": 0.57, "charge": -0.62, "hydrogen_bonds_accepted": 0, "angle_from_the_leaving_atom": 177}, {"atoms": "Si5–F8", "group": "F", "length_ang": 1.63, "bond_order": 0.59, "charge": -0.57, "hydrogen_bonds_accepted": 1, "angle_from_the_leaving_atom": 85}, {"atoms": "Si5–O15", "group": "OH", "length_ang": 1.634, "bond_order": 0.76, "charge": -0.89, "hydrogen_bonds_accepted": 1, "angle_from_the_leaving_atom": 89}]}, {"point": "saddle 4", "what": "Between the two ends of its descents, Si5–O4 breaks.", "unstable_mode_per_cm": "140i", "that_mode_mostly_changes": ["O4–Si5"], "free_energy_at_25_C_kJ_per_mol": {"ωB97M-V": 43.1, "PBE0-D3(BJ)": 39.8, "r²SCAN-D4": 34.4, "LC-ωPBE-D3(BJ)": 43.6, "ωB97M-V in C-PCM": 57.7}, "energy_without_thermal_terms_by_ωB97M-V_kJ_per_mol": -31.1, "centre": "Si5", "centre's_charge": 2.06, "centre's_neighbours": [{"atoms": "Si5–O4", "group": "OH(B), which leaves", "length_ang": 2.184, "bond_order": 0.24, "charge": -0.71, "hydrogen_bonds_accepted": 0}, {"atoms": "Si5–F6", "group": "F", "length_ang": 1.6, "bond_order": 0.64, "charge": -0.57, "hydrogen_bonds_accepted": 0, "angle_from_the_leaving_atom": 82}, {"atoms": "Si5–F7", "group": "F", "length_ang": 1.629, "bond_order": 0.59, "charge": -0.6, "hydrogen_bonds_accepted": 0, "angle_from_the_leaving_atom": 177}, {"atoms": "Si5–F8", "group": "F", "length_ang": 1.613, "bond_order": 0.61, "charge": -0.56, "hydrogen_bonds_accepted": 1, "angle_from_the_leaving_atom": 82}, {"atoms": "Si5–O15", "group": "OH", "length_ang": 1.616, "bond_order": 0.79, "charge": -0.89, "hydrogen_bonds_accepted": 1, "angle_from_the_leaving_atom": 85}]}, {"point": "the products' complex", "molecules": "SiHOF₃ + H₃PO₄ + BH₃O₃ + 3 H₂O", "free_energy_at_25_C_kJ_per_mol": {"ωB97M-V": 6.5, "PBE0-D3(BJ)": -1.9, "r²SCAN-D4": -2.9, "LC-ωPBE-D3(BJ)": 4.4, "ωB97M-V in C-PCM": 9.3}, "energy_without_thermal_terms_by_ωB97M-V_kJ_per_mol": -50.5, "centre": "Si5", "centre's_charge": 2.13, "centre's_neighbours": [{"atoms": "Si5–O4", "group": "OH(B), which leaves", "length_ang": 3.622, "bond_order": 0, "charge": -0.75, "hydrogen_bonds_accepted": 0}, {"atoms": "Si5–F6", "group": "F", "length_ang": 1.588, "bond_order": 0.66, "charge": -0.57, "hydrogen_bonds_accepted": 0}, {"atoms": "Si5–F7", "group": "F", "length_ang": 1.586, "bond_order": 0.66, "charge": -0.57, "hydrogen_bonds_accepted": 0}, {"atoms": "Si5–F8", "group": "F", "length_ang": 1.594, "bond_order": 0.64, "charge": -0.56, "hydrogen_bonds_accepted": 1}, {"atoms": "Si5–O15", "group": "OH", "length_ang": 1.582, "bond_order": 0.86, "charge": -0.92, "hydrogen_bonds_accepted": 1}], "imaginary_modes_counted_as_real_per_cm": ["12i"]}], "barrier": {"at_25_C_kJ_per_mol": {"ωB97M-V": 43.1, "PBE0-D3(BJ)": 39.8, "r²SCAN-D4": 38.9, "LC-ωPBE-D3(BJ)": 44.8, "ωB97M-V in C-PCM": 57.7}, "range_over_the_methods_kJ_per_mol": 18.8, "that_range_as_percent_of_ωB97M-V's_barrier": 44, "by_ωB97M-V_it_runs": "from the separate reactants to saddle 4", "its_parts_by_ωB97M-V_kJ_per_mol": {"energy_in_a_vacuum": -36.8, "the_continuum": 5.7, "zero_point_energy": 13.2, "thermal_enthalpy": -4.7, "minus_T_times_entropy": 65.7}, "the_same_rise_by_the_structures'_B3LYP-D4_kJ_per_mol": 30.2}, "rates": [{"celsius": 25, "barrier_by_ωB97M-V_kJ_per_mol": 43.1, "log10_of_the_rate_per_second_with_1_mol_per_L_of_etchant": {"ωB97M-V": 5.2, "PBE0-D3(BJ)": 5.8, "r²SCAN-D4": 6.0, "LC-ωPBE-D3(BJ)": 4.9, "ωB97M-V in C-PCM": 2.7}, "log10_of_the_dilute_rate_constant_from_the_separate_reactants_by_ωB97M-V_L_per_mol_s": 5.2}, {"celsius": 80, "barrier_by_ωB97M-V_kJ_per_mol": 55.2, "log10_of_the_rate_per_second_with_1_mol_per_L_of_etchant": {"ωB97M-V": 4.7, "PBE0-D3(BJ)": 5.2, "r²SCAN-D4": 6.0, "LC-ωPBE-D3(BJ)": 4.6, "ωB97M-V in C-PCM": 2.5}}, {"celsius": 160, "barrier_by_ωB97M-V_kJ_per_mol": 73.0, "log10_of_the_rate_per_second_with_1_mol_per_L_of_etchant": {"ωB97M-V": 4.2, "PBE0-D3(BJ)": 4.6, "r²SCAN-D4": 5.2, "LC-ωPBE-D3(BJ)": 4.1, "ωB97M-V in C-PCM": 2.4}}], "other_minima": [{"point": "intermediate 4", "what": "an adduct", "molecules": "BSiH₅PO₇F₃ + 4 H₂O", "free_energy_at_25_C_kJ_per_mol": {"ωB97M-V": 0.8, "PBE0-D3(BJ)": 0.6, "r²SCAN-D4": -4.5, "LC-ωPBE-D3(BJ)": -1.3, "ωB97M-V in C-PCM": 3.5}, "energy_without_thermal_terms_by_ωB97M-V_kJ_per_mol": -62.8, "centre": "Si5", "centre's_charge": 2.04, "centre's_neighbours": [{"atoms": "Si5–O4", "group": "O(B), which leaves", "length_ang": 1.64, "bond_order": 0.66, "charge": -0.87, "hydrogen_bonds_accepted": 0}, {"atoms": "Si5–F6", "group": "F", "length_ang": 1.625, "bond_order": 0.61, "charge": -0.59, "hydrogen_bonds_accepted": 0, "angle_from_the_leaving_atom": 117}, {"atoms": "Si5–F7", "group": "F", "length_ang": 1.676, "bond_order": 0.55, "charge": -0.63, "hydrogen_bonds_accepted": 0, "angle_from_the_leaving_atom": 94}, {"atoms": "Si5–F8", "group": "F", "length_ang": 1.64, "bond_order": 0.58, "charge": -0.58, "hydrogen_bonds_accepted": 1, "angle_from_the_leaving_atom": 125}, {"atoms": "Si5–O10", "group": "O(P)", "length_ang": 1.803, "bond_order": 0.48, "charge": -0.97, "hydrogen_bonds_accepted": 0, "angle_from_the_leaving_atom": 91}]}, {"point": "intermediate 5", "what": "an adduct", "molecules": "BSiH₇PO₈F₃ + 3 H₂O", "free_energy_at_25_C_kJ_per_mol": {"ωB97M-V": 10.7, "PBE0-D3(BJ)": 22.3, "r²SCAN-D4": 12.7, "LC-ωPBE-D3(BJ)": 11.4, "ωB97M-V in C-PCM": 13.9}, "energy_without_thermal_terms_by_ωB97M-V_kJ_per_mol": -62.5, "centre": "Si5", "centre's_charge": 1.96, "centre's_neighbours": [{"atoms": "Si5–O4", "group": "O(B), which leaves", "length_ang": 1.716, "bond_order": 0.56, "charge": -0.86, "hydrogen_bonds_accepted": 0}, {"atoms": "Si5–F6", "group": "F", "length_ang": 1.683, "bond_order": 0.52, "charge": -0.64, "hydrogen_bonds_accepted": 0, "angle_from_the_leaving_atom": 95}, {"atoms": "Si5–F7", "group": "F", "length_ang": 1.695, "bond_order": 0.5, "charge": -0.63, "hydrogen_bonds_accepted": 1, "angle_from_the_leaving_atom": 93}, {"atoms": "Si5–F8", "group": "F", "length_ang": 1.675, "bond_order": 0.53, "charge": -0.64, "hydrogen_bonds_accepted": 0, "angle_from_the_leaving_atom": 93}, {"atoms": "Si5–O14", "group": "O(P)", "length_ang": 1.807, "bond_order": 0.45, "charge": -0.96, "hydrogen_bonds_accepted": 0, "angle_from_the_leaving_atom": 92}, {"atoms": "Si5–O15", "group": "OH₂", "length_ang": 1.907, "bond_order": 0.4, "charge": -0.7, "hydrogen_bonds_accepted": 0, "angle_from_the_leaving_atom": 178}]}], "ways_into_side_wells": [{"from": "the reactants' complex", "to": "intermediate 4", "point": "saddle 5", "what": "Between the two ends of its descents, Si5–O10 forms.", "unstable_mode_per_cm": "43i", "that_mode_mostly_changes": ["Si5–O10"], "free_energy_at_25_C_kJ_per_mol": {"ωB97M-V": 23.3, "PBE0-D3(BJ)": 26.3, "r²SCAN-D4": 19.2, "LC-ωPBE-D3(BJ)": 28.0, "ωB97M-V in C-PCM": 25.5}, "energy_without_thermal_terms_by_ωB97M-V_kJ_per_mol": -41.7, "centre": "Si5", "centre's_charge": 2.11, "centre's_neighbours": [{"atoms": "Si5–O4", "group": "O(B), which leaves", "length_ang": 1.592, "bond_order": 0.74, "charge": -0.87, "hydrogen_bonds_accepted": 0}, {"atoms": "Si5–F6", "group": "F", "length_ang": 1.585, "bond_order": 0.66, "charge": -0.56, "hydrogen_bonds_accepted": 0, "angle_from_the_leaving_atom": 114}, {"atoms": "Si5–F7", "group": "F", "length_ang": 1.607, "bond_order": 0.63, "charge": -0.58, "hydrogen_bonds_accepted": 0, "angle_from_the_leaving_atom": 106}, {"atoms": "Si5–F8", "group": "F", "length_ang": 1.586, "bond_order": 0.66, "charge": -0.56, "hydrogen_bonds_accepted": 0, "angle_from_the_leaving_atom": 119}, {"atoms": "Si5–O10", "group": "O(P)", "length_ang": 2.554, "bond_order": 0.13, "charge": -1.01, "hydrogen_bonds_accepted": 1, "angle_from_the_leaving_atom": 81}]}, {"from": "intermediate 4", "to": "intermediate 5", "point": "saddle 6", "what": "Between the two ends of its descents, Si5–O15 forms.", "unstable_mode_per_cm": "87i", "that_mode_mostly_changes": ["Si5–O15"], "free_energy_at_25_C_kJ_per_mol": {"ωB97M-V": 36.2, "PBE0-D3(BJ)": 41.0, "r²SCAN-D4": 33.6, "LC-ωPBE-D3(BJ)": 37.7, "ωB97M-V in C-PCM": 49.5}, "energy_without_thermal_terms_by_ωB97M-V_kJ_per_mol": -39.8, "centre": "Si5", "centre's_charge": 2.01, "centre's_neighbours": [{"atoms": "Si5–O4", "group": "O(B), which leaves", "length_ang": 1.676, "bond_order": 0.63, "charge": -0.86, "hydrogen_bonds_accepted": 0}, {"atoms": "Si5–F6", "group": "F", "length_ang": 1.646, "bond_order": 0.58, "charge": -0.61, "hydrogen_bonds_accepted": 0, "angle_from_the_leaving_atom": 148}, {"atoms": "Si5–F7", "group": "F", "length_ang": 1.627, "bond_order": 0.59, "charge": -0.6, "hydrogen_bonds_accepted": 0, "angle_from_the_leaving_atom": 107}, {"atoms": "Si5–F8", "group": "F", "length_ang": 1.696, "bond_order": 0.52, "charge": -0.61, "hydrogen_bonds_accepted": 1, "angle_from_the_leaving_atom": 92}, {"atoms": "Si5–O14", "group": "O(P)", "length_ang": 1.766, "bond_order": 0.52, "charge": -0.97, "hydrogen_bonds_accepted": 0, "angle_from_the_leaving_atom": 89}, {"atoms": "Si5–O15", "group": "OH₂", "length_ang": 2.892, "bond_order": 0.07, "charge": -0.8, "hydrogen_bonds_accepted": 0, "angle_from_the_leaving_atom": 76}]}], "net_reaction": {"about": "That bond's reaction with the neutral reagent, between separate molecules in the continuum with no explicit water, each at 1 mol/L but for water, which is pure. Against eight measured equilibria, ωB97M-V's net reactions are 28 kJ/mol (109%) too favourable for the four in which HF replaces a borate's OH, and 6 (47%) off on average for the rest.", "smiles": "O + OB(O)O[Si](F)(F)F >> OB(O)O + O[Si](F)(F)F", "free_energy_at_25_C_kJ_per_mol": {"ωB97M-V": -14.6, "PBE0-D3(BJ)": -15.4, "r²SCAN-D4": -15.1, "LC-ωPBE-D3(BJ)": -15.1, "CCSD(T)": -13.5, "ωB97M-V in C-PCM": -14.0}, "energy_without_thermal_terms_by_ωB97M-V_kJ_per_mol": 1.0}, "other_saddles_or_held_points": {"about": "These are the structures' own B3LYP-D4 energies, with no thermal terms, above the reactants' complex. None is on the paths above.", "list": [{"between": ["an adduct", "an adduct"], "is_a_saddle": true, "energy_kJ_per_mol": 8.8, "changing_bonds_ang": ["O–H 1.05", "O–H 1.45", "O–H 1.18", "O–H 1.23"]}, {"between": ["intermediate 5", "intermediate 1"], "is_a_saddle": true, "energy_kJ_per_mol": 15.4, "changing_bonds_ang": ["Si–O 2.78"]}, {"between": ["the products' complex", "an adduct"], "is_a_saddle": true, "energy_kJ_per_mol": 28.0, "changing_bonds_ang": ["O–Si 3.06"]}, {"between": ["intermediate 1", "an adduct"], "is_a_saddle": true, "energy_kJ_per_mol": 28.1, "changing_bonds_ang": ["Si–O 2.79"]}]}, "starts_in_the_search": 8321, "series": ["SiF₃ bound to a glass's dopant through O, in which what changes is the group that leaves", "SiF₃–OB(OH)₂ with each etchant"], "structures_ang": {"the separate cluster": ["O -0.459 -1.882 -1.323", "B -0.449 -0.943 -0.343", "O -1.244 -1.026 0.756", "O 0.401 0.158 -0.443", "Si 0.747 1.443 0.429", "F -0.499 2.400 0.629", "F 1.290 1.078 1.870", "F 1.872 2.278 -0.303", "H 0.159 -1.699 -2.048", "H -1.817 -1.808 0.776"], "the reactants' complex": ["O -2.598 -0.210 -1.658", "B -2.042 0.931 -1.141", "O -1.699 1.986 -1.912", "O -1.829 0.974 0.230", "Si -2.149 0.176 1.565", "F -1.476 0.836 2.835", "F -3.715 0.304 1.858", "F -1.910 -1.388 1.545", "O 0.695 -2.898 0.725", "O 0.600 -0.239 1.293", "P 1.513 0.507 0.379", "O 3.023 0.117 0.572", "O 1.132 0.317 -1.133", "O 1.587 2.054 0.605", "O -0.148 -1.853 -1.682", "O 3.397 -2.453 0.629", "O -0.288 3.680 -0.292", "H -2.755 -0.165 -2.614", "H -1.233 2.688 -1.396", "H 0.018 -2.395 -0.876", "H 0.553 -1.987 1.086", "H -0.850 4.013 0.427", "H 3.201 -0.887 0.588", "H 2.466 -2.784 0.652", "H -1.085 -1.585 -1.634", "H 0.627 -0.546 -1.360", "H 0.241 -3.507 1.327", "H 3.770 -2.784 -0.203", "H 0.832 2.628 0.269", "H 0.120 4.469 -0.685"], "saddle 1": ["O 0.529 1.457 2.249", "B 1.618 0.820 1.750", "O 2.437 0.070 2.550", "O 1.948 0.930 0.411", "Si 2.823 0.215 -0.733", "F 2.110 -0.104 -2.128", "F 3.688 1.493 -1.254", "F 4.071 -0.710 -0.342", "O -1.174 2.469 0.387", "O -3.109 -0.512 -0.682", "P -1.607 -0.680 -1.099", "O -1.036 0.713 -1.550", "O -0.892 -1.066 0.255", "O -1.457 -1.675 -2.189", "O -3.570 1.351 1.138", "O 1.706 -1.591 -0.191", "O 0.924 -3.041 -2.211", "H -0.035 1.894 1.565", "H 2.146 0.038 3.474", "H -1.180 3.413 0.165", "H -2.076 2.252 0.724", "H -3.308 0.181 0.022", "H -1.045 1.437 -0.844", "H 0.086 -1.248 0.167", "H -4.411 1.824 1.020", "H -3.591 1.011 2.048", "H 1.518 -2.227 -0.958", "H 2.098 -2.116 0.526", "H 0.029 -2.623 -2.267", "H 0.760 -3.974 -2.001"], "intermediate 1": ["O -2.485 -2.667 0.970", "B -2.386 -1.307 1.053", "O -3.069 -0.589 0.098", "O -1.638 -0.721 2.042", "Si -1.057 0.784 2.389", "F -1.736 1.619 3.612", "F -2.091 1.593 1.312", "F 0.109 0.204 3.435", "O -2.673 -1.147 -2.554", "O -0.302 -0.405 -2.973", "P 0.550 0.159 -1.815", "O 0.799 -1.050 -0.828", "O 1.901 0.505 -2.535", "O -0.041 1.335 -1.093", "O 0.236 1.350 1.380", "O 2.386 -0.029 1.120", "O 3.761 1.315 -0.835", "H -1.976 -3.125 1.656", "H -2.957 0.370 0.233", "H -2.876 -0.996 -1.598", "H -2.756 -2.105 -2.687", "H 0.061 1.431 0.342", "H 1.369 -0.823 -0.043", "H 2.626 0.853 -1.929", "H 3.034 0.445 0.545", "H 1.133 0.878 1.462", "H 3.809 2.278 -0.719", "H 2.886 -0.483 1.816", "H 4.661 1.040 -1.079", "H -1.280 -0.712 -2.777"], "saddle 2": ["O -1.857 -1.834 0.286", "B -2.306 -1.326 1.484", "O -3.581 -1.678 1.836", "O -1.511 -0.561 2.294", "Si -0.977 1.003 2.284", "F -1.642 2.071 3.327", "F -2.107 1.467 1.112", "F 0.217 0.649 3.421", "O -2.854 -0.885 -2.089", "O -0.533 -0.416 -2.891", "P 0.481 0.117 -1.871", "O 0.691 -0.992 -0.773", "O 1.785 0.298 -2.701", "O 0.051 1.416 -1.201", "O 0.246 1.497 1.197", "O 2.441 -0.067 0.930", "O 3.834 0.977 -1.230", "H -0.937 -1.591 0.067", "H -3.860 -1.286 2.676", "H -2.677 -1.304 -1.213", "H -3.291 -1.566 -2.626", "H 0.097 1.488 -0.029", "H 1.365 -0.743 -0.052", "H 2.602 0.594 -2.177", "H 3.107 0.295 0.301", "H 1.139 1.105 1.357", "H 4.010 1.933 -1.200", "H 2.918 -0.625 1.563", "H 4.672 0.570 -1.507", "H -1.523 -0.604 -2.575"], "intermediate 2": ["O -1.272 -2.792 0.995", "B -1.693 -1.500 1.153", "O -2.813 -1.135 0.430", "O -1.033 -0.641 1.988", "Si -1.092 0.996 2.261", "F -1.298 1.492 3.799", "F -2.798 1.055 2.044", "F 0.593 1.048 2.488", "O -2.593 -0.805 -2.300", "O -0.472 0.343 -2.805", "P 0.642 0.397 -1.760", "O 0.466 -0.790 -0.790", "O 1.984 0.336 -2.543", "O 0.691 1.737 -0.976", "O -0.909 2.081 0.987", "O 2.121 -0.733 1.082", "O 3.932 0.398 -0.801", "H -0.459 -2.981 1.487", "H -3.151 -0.272 0.733", "H -2.672 -0.980 -1.329", "H -2.621 -1.676 -2.728", "H -1.746 2.381 0.598", "H 1.143 -0.819 0.021", "H 2.803 0.383 -1.945", "H 2.871 -0.292 0.628", "H 0.056 1.865 -0.183", "H 4.283 1.288 -0.633", "H 1.724 -0.062 1.679", "H 4.709 -0.148 -1.008", "H -1.396 -0.172 -2.572"], "saddle 3": ["O 1.283 -3.338 1.502", "B 1.506 -2.066 1.059", "O 2.641 -1.766 0.366", "O 0.551 -1.093 1.343", "Si -1.258 -1.327 1.580", "F -0.946 -2.127 2.958", "F -2.892 -1.627 1.737", "F -1.248 -2.138 0.148", "O -1.417 1.563 -2.003", "O 1.990 0.607 -1.129", "P 1.551 1.818 -0.198", "O 0.565 2.718 -0.872", "O 1.104 1.235 1.149", "O 2.913 2.553 0.129", "O -1.510 0.304 1.597", "O -0.121 -0.729 -2.079", "O -3.242 1.314 -0.258", "H 1.965 -3.962 1.212", "H 2.631 -0.897 -0.079", "H 3.263 3.115 -0.585", "H -2.189 1.491 -1.310", "H 1.230 0.095 -1.538", "H -0.658 2.096 -1.560", "H -3.630 2.159 0.020", "H -0.742 0.900 1.500", "H -1.031 0.640 -2.116", "H -0.033 -1.227 -2.907", "H -0.462 -1.358 -1.414", "H -2.724 0.985 0.517", "H 0.910 0.061 1.229"], "intermediate 3": ["O 1.418 -3.307 1.482", "B 1.609 -2.015 1.108", "O 2.729 -1.604 0.462", "O 0.586 -1.111 1.440", "Si -1.346 -1.404 1.477", "F -1.080 -2.263 2.815", "F -2.964 -1.731 1.470", "F -1.108 -2.169 0.057", "O -1.371 1.602 -2.040", "O 2.015 0.786 -0.906", "P 1.416 1.970 -0.010", "O 0.481 2.824 -0.819", "O 0.865 1.381 1.271", "O 2.719 2.777 0.414", "O -1.557 0.216 1.512", "O 0.049 -0.625 -2.094", "O -3.245 1.366 -0.331", "H 2.126 -3.899 1.188", "H 2.672 -0.707 0.074", "H 3.127 3.300 -0.299", "H -2.166 1.493 -1.386", "H 1.321 0.255 -1.393", "H -0.650 2.167 -1.552", "H -3.943 0.743 -0.589", "H -0.776 0.819 1.448", "H -0.940 0.700 -2.143", "H 0.235 -1.064 -2.940", "H -0.293 -1.317 -1.499", "H -2.764 0.933 0.414", "H 0.835 -0.113 1.369"], "saddle 4": ["O 1.527 -3.382 1.327", "B 1.691 -2.069 0.995", "O 2.768 -1.645 0.276", "O 0.707 -1.194 1.442", "Si -1.459 -1.468 1.429", "F -1.129 -2.326 2.738", "F -3.061 -1.762 1.411", "F -1.123 -2.214 0.039", "O -1.415 1.643 -2.065", "O 1.951 0.787 -0.959", "P 1.364 1.970 -0.053", "O 0.450 2.850 -0.856", "O 0.801 1.376 1.220", "O 2.664 2.830 0.272", "O -1.533 0.146 1.454", "O -0.026 -0.612 -2.135", "O -3.276 1.324 -0.350", "H 2.215 -3.956 0.958", "H 2.684 -0.728 -0.057", "H 3.252 2.442 0.944", "H -2.197 1.539 -1.397", "H 1.249 0.247 -1.423", "H -0.681 2.201 -1.585", "H -2.771 0.963 0.414", "H -0.717 0.715 1.370", "H -0.997 0.735 -2.174", "H 0.166 -1.034 -2.988", "H -0.363 -1.318 -1.554", "H -3.664 2.158 -0.042", "H 0.923 -0.217 1.349"], "the products' complex": ["O 1.874 -3.390 1.425", "B 1.595 -2.122 0.991", "O 2.252 -1.659 -0.144", "O 0.705 -1.328 1.635", "Si -2.726 -1.461 0.481", "F -2.556 -2.368 1.773", "F -4.232 -1.639 0.014", "F -1.819 -2.140 -0.639", "O 3.488 0.873 -0.077", "O 0.021 1.559 -1.759", "P 0.229 2.106 -0.309", "O -0.660 3.384 -0.205", "O -0.089 1.065 0.731", "O 1.671 2.679 -0.159", "O -2.418 0.073 0.716", "O 0.449 -0.920 -2.157", "O -3.171 2.712 -0.138", "H 1.376 -3.639 2.219", "H 2.878 -2.303 -0.512", "H 2.413 1.969 -0.111", "H 3.999 0.906 0.748", "H 0.189 0.552 -1.907", "H -1.661 3.180 -0.206", "H -3.131 1.763 0.099", "H -1.468 0.462 0.749", "H 3.058 -0.012 -0.080", "H 1.116 -1.193 -1.488", "H -0.352 -1.414 -1.918", "H -3.591 2.739 -1.012", "H 0.563 -0.435 1.238"], "intermediate 4": ["O -2.556 -0.261 -1.548", "B -2.058 0.928 -1.054", "O -1.982 2.031 -1.853", "O -1.621 0.971 0.237", "Si -1.396 0.086 1.598", "F -1.024 0.898 2.955", "F -3.022 0.092 2.001", "F -1.406 -1.553 1.664", "O 0.531 -3.167 0.443", "O 0.369 -0.057 1.255", "P 1.401 0.662 0.390", "O 2.810 0.197 0.834", "O 1.154 0.401 -1.112", "O 1.444 2.196 0.611", "O -0.039 -1.682 -1.780", "O 3.062 -2.313 1.042", "O -0.285 3.780 -0.514", "H -2.863 -0.193 -2.465", "H -1.479 2.755 -1.417", "H 0.123 -2.322 -1.043", "H -0.112 -2.729 1.032", "H -0.738 4.307 0.166", "H 2.941 -0.833 0.914", "H 2.169 -2.687 0.829", "H -0.986 -1.439 -1.720", "H 0.660 -0.497 -1.398", "H 0.332 -4.115 0.492", "H 3.661 -2.669 0.366", "H 0.751 2.784 0.155", "H 0.162 4.430 -1.081"], "intermediate 5": ["O -1.930 -2.662 0.100", "B -2.294 -1.949 1.247", "O -3.033 -2.658 2.172", "O -1.954 -0.669 1.445", "Si -1.229 0.660 0.635", "F -2.000 0.378 -0.834", "F -0.264 1.060 1.969", "F -2.418 1.735 1.122", "O -0.151 1.598 -2.945", "O 1.416 -0.310 -2.152", "P 0.942 -1.133 -0.925", "O 2.238 -1.672 -0.244", "O 0.121 -2.344 -1.451", "O 0.169 -0.346 0.088", "O -0.363 2.108 -0.252", "O 2.219 2.368 0.200", "O 2.470 0.043 1.749", "H -2.263 -3.574 0.102", "H -3.274 -2.117 2.939", "H -0.955 1.322 -3.415", "H 2.986 -0.080 2.561", "H 0.782 0.396 -2.520", "H 2.481 -1.107 0.560", "H 0.280 2.252 -3.520", "H 0.611 2.234 -0.022", "H -0.692 -2.536 -0.869", "H -0.390 2.024 -1.237", "H 2.467 3.166 0.691", "H 1.545 0.198 2.029", "H 2.484 1.617 0.776"], "saddle 5": ["O -2.587 -0.231 -1.636", "B -2.035 0.919 -1.133", "O -1.738 1.981 -1.918", "O -1.772 0.965 0.225", "Si -1.999 0.177 1.589", "F -1.324 0.861 2.849", "F -3.560 0.349 1.931", "F -1.862 -1.404 1.595", "O 0.676 -2.929 0.661", "O 0.495 -0.268 1.260", "P 1.453 0.502 0.407", "O 2.946 0.115 0.684", "O 1.152 0.327 -1.123", "O 1.497 2.043 0.665", "O -0.118 -1.825 -1.742", "O 3.366 -2.439 0.686", "O -0.299 3.689 -0.335", "H -2.784 -0.181 -2.585", "H -1.267 2.689 -1.417", "H 0.043 -2.389 -0.950", "H 0.499 -2.033 1.038", "H -0.856 4.072 0.363", "H 3.141 -0.888 0.680", "H 2.440 -2.786 0.663", "H -1.055 -1.558 -1.688", "H 0.651 -0.531 -1.382", "H 0.212 -3.563 1.228", "H 3.775 -2.736 -0.142", "H 0.772 2.625 0.279", "H 0.140 4.447 -0.756"], "saddle 6": ["O -0.761 1.877 1.571", "B -0.228 0.670 1.990", "O -0.758 0.080 3.104", "O 0.792 0.164 1.240", "Si 1.912 -1.078 1.343", "F 2.285 -2.654 1.050", "F 3.270 -0.438 1.969", "F 1.289 -1.587 2.836", "O -0.506 2.460 -1.018", "O 2.982 -0.621 -2.656", "P 1.812 -0.258 -1.650", "O 1.764 1.309 -1.680", "O 0.504 -0.886 -2.032", "O 2.391 -0.762 -0.327", "O -0.429 -2.352 0.221", "O -2.817 -0.728 0.300", "O -1.718 0.324 -1.807", "H -1.493 2.196 2.119", "H -0.253 -0.724 3.326", "H -0.613 2.403 -0.032", "H -0.847 -0.212 -1.934", "H 2.821 -0.363 -3.580", "H -0.682 3.376 -1.285", "H 0.902 1.763 -1.417", "H -0.144 -2.021 -0.653", "H -3.654 -1.192 0.136", "H -1.239 -1.838 0.400", "H -2.190 -0.062 -0.993", "H -3.008 -0.092 1.009", "H -1.384 1.248 -1.549"]}, "run_times": ["search by a learned potential (OrbMol-v2) plus a model of solvation (30 atoms): 969 s on 32 vCPUs (AMD EPYC).", "convergence of saddles, with the descents to their ends, by B3LYP-D4 in C-PCM water, in PySCF, 11 runs (30 atoms): 323 to 1,881 s each on 16 vCPUs (AMD EPYC, Intel Xeon).", "relaxation of the lowest candidates by B3LYP-D4 in C-PCM water, in PySCF, 9 runs (30 atoms): 71 to 746 s each on 16 vCPUs (AMD EPYC, Intel Xeon).", "vibrations by B3LYP-D4 in C-PCM water, in PySCF, 14 runs (30 atoms): 903 to 1,713 s each on 32 vCPUs (AMD EPYC, Intel Xeon).", "def2-TZVPD single points in PySCF, in four functionals in SMD water, and in ωB97M-V also in C-PCM and a vacuum, 17 runs (30 atoms): 824 to 1,541 s each on 8 vCPUs (AMD EPYC, Intel Xeon).", "search by a learned potential (OrbMol-v2) plus a model of solvation, 4 runs (3 to 10 atoms): 10 to 184 s each on 4 vCPUs (AMD EPYC).", "relaxation of the lowest candidates by B3LYP-D4 in C-PCM water, in PySCF, 4 runs (3 to 10 atoms): 16 to 211 s each on 4 vCPUs (AMD EPYC).", "vibrations by B3LYP-D4 in C-PCM water, in PySCF, 4 runs (3 to 10 atoms): 7 to 187 s each on 4 vCPUs (AMD EPYC).", "search by a learned potential (OrbMol-v2) plus a model of solvation, 2 runs (20 atoms): 369 to 636 s each on 16 vCPUs (AMD EPYC, Intel Xeon).", "relaxation of the lowest candidates by B3LYP-D4 in C-PCM water, in PySCF, 2 runs (20 atoms): 146 to 182 s each on 8 vCPUs (AMD EPYC).", "vibrations by B3LYP-D4 in C-PCM water, in PySCF, 2 runs (20 atoms): 343 to 352 s each on 16 vCPUs (AMD EPYC, Intel Xeon).", "def2-TZVPD single points in PySCF, in four functionals in SMD water, and in ωB97M-V also in C-PCM and a vacuum, 6 runs (3 to 20 atoms): 18 to 464 s each on 4 vCPUs (AMD EPYC, Intel Xeon)."]}